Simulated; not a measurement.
{"formula": "Cu2CdSiSe2S2", "space_group": "Fmm2", "property": "lattice thermal conductivity", "of": {"temperature_K": 300}, "method": {"name": "the phonons' Boltzmann equation with three-phonon, four-phonon and isotope scattering, and wave-like tunnelling between branches, on forces from r²SCAN", "program": "The DFT code, phono3py 4.13 and FourPhonon 1.3, with our own scripts for the force constants", "known_error": "In our test of r²SCAN near 300 K on 44 crystals that are bonded in three dimensions, it lay typically 13% above single crystals' measured values and 50% above polycrystals', and one in ten was off by a factor of 2."}, "notes": ["Se and S are ordered here on sites with like surroundings, over which a real sample may mix them at random. The conductivity is the ordered model's. Scattering by disorder is left out, so the disordered alloy's may be several times lower, above all where it mixes unlike masses.", "The conductivity is a mean over directions, for the perfect lattice as it is at 0 K, whether or not that survives to this temperature.", "The force constants were fitted to the forces in 178 randomly displaced supercells, with Born charges found by perturbation theory with r²SCAN.", "The strongest bonds set the cubic forces' share, which says little of a loosely held atom.", "The carriers' medians are weighted by the heat that each mode carries, and that of the free path needn't be the product of the other two. These medians follow whichever modes still carry the heat, so more scattering can raise them.", "Branches are counted from the lowest at each wavevector.", "The phonons' mesh has 980 wavevectors, and a listed mode's share of the heat is that of all its equivalent wavevectors together. The modes nearest Γ also stand for the longer waves that the mesh misses, so their shares, and those of the lowest frequencies, depend on the mesh. The four-phonon rates are sampled at random, so the lifetime and share of a mode that is scattered mostly that way can be far off.", "Tunnelling between branches is in the conductivity, and is left out of the shares of the heat and of the medians.", "The grains' walls are taken to scatter every phonon. The values by axis within one grain have the bulk crystal's tunnelling.", "Wavevectors q are in the reciprocal axes of the conventional cell.", "The remaining notes are on the crystal's structure and ground state.", "r²SCAN puts Cu's and Ag's filled d levels too high, so such a compound's gap is typically 0.6 to 1.1 eV too narrow, and can close."], "values": {"conductivity_W_per_m_K": 3.4, "conductivity_by_axis_W_per_m_K": {"a": 3.4, "b": 3.8, "c": 2.9}, "isotopically_pure_conductivity_W_per_m_K": 3.4, "conductivity_in_100_nm_grains_W_per_m_K": 1.7, "conductivity_by_axis_within_one_100_nm_grain_W_per_m_K": {"a": 1.8, "b": 1.8, "c": 1.3}, "frequency_below_which_heat_is_carried_in_100_nm_grains_cm-1": {"50%": 41, "90%": 81}, "percent_of_heat_by_the_lowest_three_branches_in_100_nm_grains": 76, "lattice_thermal_diffusivity_mm2_per_s": 1.8, "isochoric_heat_capacity_MJ_per_m3_K": 1.83, "heat_carriers": {"median_free_path_nm": 110, "median_speed_km_per_s": 2.1, "median_lifetime_ps": 34, "percent_of_heat_capacity_that_carries_half_the_heat": 0.28}, "frequency_below_which_heat_is_carried_cm-1": {"50%": 29, "90%": 63}, "percent_of_heat_by_frequency_cm-1": {"0 to 20": 30, "20 to 30": 22, "30 to 40": 18, "40 to 50": 14, "50 to 60": 5, "60 to 70": 4, "70 to 80": 3, "80 to 90": 2, "over 90": 3}, "percent_of_heat_by_branch": {"1": 33, "2": 34, "3": 21, "4": 2, "5": 3, "6": 4, "7 to 24": 4}, "modes_that_carry_the_most_heat": [{"branch": 2, "at": "q = (0, 1/7, 0)", "equivalent_wavevectors": 2, "frequency_cm-1": 18, "speed_km_per_s": 2.8, "lifetime_ps": 200, "percent_of_heat": 4.6}, {"branch": 3, "at": "q = (0, 1/7, 0)", "equivalent_wavevectors": 2, "frequency_cm-1": 29, "speed_km_per_s": 4.7, "lifetime_ps": 67, "percent_of_heat": 4.2}, {"branch": 3, "at": "q = (0, 0, 1/5)", "equivalent_wavevectors": 2, "frequency_cm-1": 27, "speed_km_per_s": 4.1, "lifetime_ps": 74, "percent_of_heat": 3.8}, {"branch": 2, "at": "q = (0, 1/7, 1/5)", "equivalent_wavevectors": 4, "frequency_cm-1": 19, "speed_km_per_s": 2.0, "lifetime_ps": 180, "percent_of_heat": 3.8}, {"branch": 1, "at": "q = (1/7, 1/7, 1/5)", "equivalent_wavevectors": 8, "frequency_cm-1": 20, "speed_km_per_s": 2.0, "lifetime_ps": 99, "percent_of_heat": 3.5}, {"branch": 3, "at": "q = (1/7, 0, 0)", "equivalent_wavevectors": 2, "frequency_cm-1": 29, "speed_km_per_s": 4.6, "lifetime_ps": 51, "percent_of_heat": 3.1}, {"branch": 1, "at": "q = (1/7, 0, 1/5)", "equivalent_wavevectors": 4, "frequency_cm-1": 17, "speed_km_per_s": 1.9, "lifetime_ps": 170, "percent_of_heat": 3.0}, {"branch": 1, "at": "q = (1/7, 0, 0)", "equivalent_wavevectors": 2, "frequency_cm-1": 11, "speed_km_per_s": 1.8, "lifetime_ps": 320, "percent_of_heat": 2.9}], "heat_capacity_weighted_anharmonic_linewidth_percent_of_frequency": 2.9, "cubic_forces_at_classical_thermal_displacements_percent_of_harmonic": 20, "four_phonon_percent_of_heat_carrying_phonons_scattering": 17, "tunnelling_percent_of_conductivity": 3}, "structure": {"cell": {"a": 7.89, "b": 7.926, "c": 10.578}, "sites": [["Cu", "8b", 0.25, 0.25, 0], ["Cd", "4a", 0, 0, 0.2286], ["Si", "4a", 0, 0, 0.7305], ["Se", "8c", 0, 0.2241, 0.8669], ["S", "8d", 0.2169, 0, 0.6061]], "relaxed_in": "r²SCAN", "starting_structure": "a calculated one from the Open Quantum Materials Database"}, "ground_state": {"method": "r²SCAN", "program": "dft", "energy_above_hull_meV_per_atom": 15, "magnetic_order": "none"}, "notes_on_the_results": {"notes": ["The conductivity would be 22% higher without four-phonon scattering, and unchanged in the relaxation-time approximation.", "Our own correction for the longest sound waves, which phono3py's mesh samples poorly, gives 20% of the conductivity.", "Tunnelling isn't calculated again for the mean values without four-phonon scattering, with one isotope of each element and in grains, but is held at 0.10 W/(m K).", "By the fitted force constants, the lowest optical mode at Γ is 51 cm⁻¹, with 41% of its kinetic energy on Cu, 32% on Cd and 18% on Se; and the lowest mode of the waves that double the cell, at the zone-boundary point q = (0, 1, 0), is 42 cm⁻¹, with 63% of its kinetic energy on Cu and 31% on Se.", "A separate calculation of its harmonic spectrum, by frozen waves, found no imaginary mode at its own wavevectors."]}, "run_times": {"this_property": ["Drawing of randomly displaced supercells: 1 s on 4 vCPUs (AMD EPYC).", "r²SCAN single point, 58 runs: from 11 s (40 atoms, 12 k-points) to 34 s (40 atoms, 9 k-points) on 16 vCPUs (AMD EPYC), summing to 16 min.", "r²SCAN single point, 124 runs: from 18 s (24 atoms, 12 k-points) to 54 s (40 atoms, 2×2×2 k-mesh) on 4 vCPUs (AMD EPYC), summing to 67 min.", "r²SCAN DFPT permittivity and Born charges with their ground state (8 atoms, 128 k-points, further k-points of its own for the field's response): 85 s on 16 vCPUs (AMD EPYC).", "phono3py and FourPhonon, phonon Boltzmann transport with three-phonon scattering and randomly sampled four-phonon processes, after a fit of force constants to given forces (8 atoms, 980 three-phonon q-points): 2.5 min on 16 vCPUs (Intel Xeon).", "Together these used 9.8 vCPU-hours."]}}